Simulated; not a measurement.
{"material": "amorphous Zr₆₅Ti₂₂Bi₁₃ oxide", "nominal_atomic_percent": {"Bi": 4.43, "O": 65.93, "Ti": 7.5, "Zr": 22.15}, "how_its_cells_were_made": "The learned potential PET-MAD-S 1.6 cooled 6 melts of about 99 atoms (starting temperature 3500 to 4100 K) at 78 to 240 K/ps, with its pressure corrected to DFT's, to 45% of their starting temperature, and then to 300 K in a few ps. VASP, in r²SCAN+rVV10 without spin, then relaxed each glass's atoms and volume at 0 K. Springs kept the hot anions from pairing. So fast a quench leaves more disorder than a real glass has, and the composition may really crystallise or unmix.", "cell": "Number 2 of 6. One cell's values scatter about the glass's.", "atoms_in_the_cell": {"Bi": 4, "O": 64, "Ti": 7, "Zr": 22}, "structure": {"method": "A learned potential's quench, last relaxed in r²SCAN+rVV10 by our DFT code.", "cubic_cell_side_angstrom": 10.851, "positions_angstrom": {"Bi": [[2.63, 4.44, 8.21], [6.13, 8.06, 4.0], [1.19, 3.2, 3.18], [5.91, 4.27, 9.88]], "O": [[4.32, 0.94, 1.49], [4.24, 5.68, 9.23], [5.81, 2.29, 3.54], [4.25, 8.4, 7.4], [3.35, 0.46, 7.27], [8.58, 6.63, 10.32], [5.94, 5.94, 0.54], [4.85, 3.21, 0.56], [7.32, 6.31, 3.48], [3.62, 8.08, 4.84], [6.75, 10.52, 8.63], [6.67, 8.37, 1.61], [10.48, 8.32, 4.7], [5.87, 9.91, 5.99], [9.2, 8.01, 1.83], [7.46, 3.4, 0.92], [10.67, 10.2, 8.36], [9.57, 6.57, 6.67], [8.52, 9.17, 7.5], [0.65, 7.09, 0.93], [7.62, 0.87, 2.68], [0.02, 4.45, 7.88], [10.11, 10.49, 2.25], [0.26, 1.45, 3.98], [0.83, 1.78, 7.57], [6.7, 0.18, 0.49], [9.25, 3.8, 5.84], [7.6, 9.57, 3.89], [6.56, 4.2, 5.44], [1.3, 5.8, 3.96], [6.89, 7.32, 6.02], [0.95, 3.44, 5.45], [1.46, 8.27, 3.0], [9.12, 1.89, 7.85], [9.55, 4.05, 9.97], [1.98, 10.5, 2.08], [1.93, 0.56, 9.83], [10.07, 1.34, 10.12], [10.54, 10.61, 5.81], [9.74, 5.71, 4.31], [5.91, 8.31, 9.51], [2.61, 7.72, 9.7], [5.72, 1.75, 6.1], [3.49, 7.08, 1.61], [4.14, 5.16, 4.06], [1.45, 3.18, 9.86], [1.8, 6.43, 6.83], [4.71, 10.66, 3.94], [3.14, 2.33, 3.82], [3.87, 3.33, 6.71], [0.63, 9.58, 0.09], [2.31, 10.62, 4.6], [9.42, 5.35, 1.78], [8.27, 1.44, 5.46], [4.57, 0.7, 9.55], [1.74, 9.21, 7.14], [4.12, 9.26, 0.28], [10.59, 7.48, 8.73], [7.76, 4.9, 7.7], [6.35, 2.44, 8.43], [3.93, 2.99, 9.08], [1.91, 2.0, 1.4], [10.24, 2.5, 1.66], [8.84, 9.73, 10.6]], "Ti": [[2.61, 7.76, 7.88], [1.54, 0.18, 8.13], [5.54, 10.17, 10.21], [4.69, 1.81, 7.76], [3.32, 0.64, 3.07], [9.24, 3.76, 0.93], [10.73, 2.83, 9.04]], "Zr": [[0.24, 5.26, 5.81], [3.76, 9.85, 5.79], [6.74, 0.56, 4.54], [4.72, 3.45, 4.85], [7.51, 2.9, 6.81], [0.46, 10.11, 3.93], [8.09, 9.92, 1.79], [6.18, 1.92, 1.62], [6.47, 8.74, 7.52], [3.02, 6.73, 3.57], [0.37, 0.7, 0.86], [2.15, 8.67, 1.03], [9.35, 5.71, 8.62], [4.56, 7.23, 10.61], [7.64, 6.57, 1.42], [10.15, 8.09, 10.62], [10.35, 1.9, 5.85], [8.81, 0.04, 8.88], [10.35, 8.69, 6.82], [10.62, 6.97, 2.96], [3.3, 1.93, 10.75], [8.0, 5.66, 5.43]]}}, "density": {"method": "The volume that VASP's r²SCAN+rVV10 gave after the learned potential's quench.", "known_error": "It was 4% from the measured density (root mean square) in 45 oxide glasses and dense films.", "g_per_cm3": 5.46}, "thermal_conductivity": {"method": "Calculated by the harmonic theory of Allen and Feldman, in r²SCAN+rVV10 without spin, by our plane-wave PAW DFT code. That relaxed the cell's atoms again at its volume, to 0.003 eV/Å, and found its force constants by perturbation theory, at 500 eV and Γ. They were interpolated to 4×4×4 wavevectors, with the long-ranged forces of the Born charges. A mode's diffusivity sums its couplings to the others by the heat flux, and we gave that sum's delta function a Gaussian's standard deviation of 1.1 meV, which is four spacings of the lower half of the modes. The modes have Bose–Einstein statistics, and the structure is frozen at every temperature. Anharmonicity, the long free paths of sound waves, any electrons' heat and a film's interfaces are left out.", "known_error": "It usually reads low, and it failed its check on films. For about 55 bulk oxide glasses at room temperature, it gave a median 0.8 of the measured value, and 0.65 to 1.1 for eight in ten. About a quarter of those were measured as diffusivities, which we multiplied by our own heat capacities. For 19 oxide and nitride films the median was 0.8 too, but that range was 0.5 to 1.6, and it predicted the changes between one laboratory's films no better than assuming none. In–Zn and In–Ga–Zn oxides read 0.45 to 0.75, and no oxide of Hf or Zr could be checked. Other temperatures are nearly unchecked, and the cold values can be much lower still, as Si₃N₄'s was at 100 K.", "cautions": ["Some of these results are doubtful; see the notes after them."], "at_300_k_w_per_m_k": 0.902, "along_x_y_and_z_at_300_k_w_per_m_k": [0.908, 0.86, 0.938], "by_temperature_w_per_m_k": {"100 K": 0.402, "150 K": 0.594, "200 K": 0.734, "250 K": 0.832, "300 K": 0.902, "400 K": 0.988, "500 K": 1.04, "600 K": 1.06}, "notes_on_the_results": {"cautions": ["In this cell, the Bragg reflections are near or over our limit for a glass, so there may be some crystalline order."]}}, "dielectric_response": {"method": "Perturbation theory in r²SCAN+rVV10 by our DFT code, on a shifted 2×2×2 mesh, with the ions' part from the harmonic modes at Γ. One soft mode can dominate that part in a cell.", "known_error": "These weren't themselves checked against measurements. In 356 oxide cells both constants were a median 2% above those of a method in VASP, whose static constant erred by about 25% against measured oxides. That one was 1.6 to 1.8 times too high for five of nine films with much La or Zr, and only 0.4 to 0.6 of the four highest measured constants, those of Nb₂O₅, SrTa₂O₆, LaLuO₃ and a bismuth borate.", "electronic_dielectric_constant": 4.79, "static_dielectric_constant": 20.8, "mean_born_charges_e": {"Bi": 4.27, "O": -2.6, "Ti": 4.75, "Zr": 5.28}}, "notes_on_the_results": {"remarks": ["1 of the 6 melts showed Bragg peaks at first, and ended amorphous only when cooled again, faster."]}, "run_times": ["r²SCAN+rVV10 relaxation, perturbation theory with a field and Allen–Feldman sums in our DFT code (97 atoms): 589 s on 16 vCPUs (AMD EPYC)."]}